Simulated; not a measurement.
{"formula": "Ba2GaMoO6", "space_group": "I4/mmm", "property": "electric field gradients and quadrupole couplings", "method": {"name": "r²SCAN+U (U = 2.7 eV on Mo)", "program": "dft", "known_error": "In our tests on 74 crystals, none a known magnet or with a U, 83 quadrupole couplings lay typically 10% from the measured ones, but small ones can be far off, and in four salts with nearly degenerate d orbitals Fe's Mössbauer splittings were mostly 1.6 to 3 times too large."}, "notes": ["The gradients are for atoms at rest. Vzz is the tensor's principal value of largest size. A coupling is the size of eQVzz/h, for the isotope's tabulated quadrupole moment Q (Stone, IAEA, INDC(NDS)-0833, 2021). A site's number counts its element's sites in the structure's order.", "The gradients are those of the magnetic state, whose order, uneven filling of the orbitals or slight distortion can give a site a gradient or an asymmetry that the structure's symmetry forbids. Where it makes a site's atoms differ, the largest is given. An NQR line leaves out the hyperfine field of that order, which would split it.", "The remaining notes are on the crystal's structure and ground state.", "The gap in r²SCAN+U may be too narrow, but a U on Mo or W can also open a gap in a crystal that is really a metal.", "r²SCAN+U can choose the wrong magnetic order, or give one to a crystal that really has none.", "A U can give moments to a compound with one d electron that really has none, as it does the metal SrVO₃, and VO₂, whose ions really pair."], "caution": "The crystal's structure or ground state is in some doubt; see the notes after the results.", "values": {"sites": {"Ba": {"Vzz_1e21_V_per_m2": -4.14, "asymmetry": 0.0, "isotope": "137Ba", "quadrupole_coupling_size_MHz": 23.6, "highest_NQR_line_MHz": 11.8}, "Ga": {"Vzz_1e21_V_per_m2": 4.46, "asymmetry": 0.0, "Vzz_axis": "along c (towards a neighbouring O)", "isotope": "69Ga", "quadrupole_coupling_size_MHz": 18.4, "highest_NQR_line_MHz": 9.22}, "Mo": {"Vzz_1e21_V_per_m2": 3.97, "asymmetry": 0.0, "isotope": "95Mo", "quadrupole_coupling_size_MHz": 2.11, "highest_NQR_line_MHz": 0.633}, "O1": {"Vzz_1e21_V_per_m2": 3.55, "asymmetry": 0.0, "isotope": "17O", "quadrupole_coupling_size_MHz": 2.2, "highest_NQR_line_MHz": 0.66}, "O2": {"Vzz_1e21_V_per_m2": 7.92, "asymmetry": 0.48, "isotope": "17O", "quadrupole_coupling_size_MHz": 4.9, "highest_NQR_line_MHz": 1.41}}}, "structure": {"cell": {"a": 5.707, "c": 7.96}, "sites": [["Ba", "4d", 0, 0.5, 0.25], ["Ga", "2a", 0, 0, 0], ["Mo", "2b", 0, 0, 0.5], ["O", "4e", 0, 0, 0.2602], ["O", "8h", 0.248, 0.248, 0]], "relaxed_in": "r²SCAN+U (U = 2.7 eV on Mo)", "starting_structure": "a calculated one from the Alexandria database"}, "ground_state": {"method": "r²SCAN+U", "program": "dft", "energy_above_hull_meV_per_atom": 42, "magnetic_order": "antiferromagnetic"}, "notes_on_the_results": {"notes": ["By Löwdin's projections, Ga's p orbital along the axis of Vzz holds 0.44 electrons, and the two across it 0.45 each on average. These counts move charge from anions to cations, so they compare only between sites with like neighbours, and to about 0.03 electron. In our tests an imbalance of under 0.2 electron followed the gradient poorly.", "The remaining notes are on the crystal's structure and ground state.", "The electrons with a U may settle in several states, and this is the lowest that a search found in this cell."]}, "run_times": {"this_property": ["r²SCAN+U single point with electric field gradients (20 atoms, 192 k-points, spin-polarised): 32 s on 16 vCPUs (AMD EPYC).", "r²SCAN+U single point (20 atoms, 192 k-points, spin-polarised): 36 s on 16 vCPUs (AMD EPYC).", "Together these used 18 vCPU-minutes."]}}